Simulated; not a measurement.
{"material": "amorphous Nb₀.₉Ta₀.₁O₂.₅ on GaN", "family": "amorphous insulators on GaN and silicon carbide", "design": {"channel": "GaN", "host": "Nb", "guest": "Ta", "share": 0.1, "nitrogen": 0}, "what": "one cell of amorphous Nb₀.₉Ta₀.₁O₂.₅", "formula": "Nb25Ta3O70", "method": "Quenched from the melt with the learned potential PET-MAD, which also gave the vibrations, and relaxed with its cell in r²SCAN (our DFT code). The gap with vibrations is from one snapshot, so its difference from the gap at rest is noisy. A gap is at Γ. It passes over one filled level for every 20 anions, and up to as many empty ones that are spread over fewer than ten atoms. The number of empty levels that are passed over is 0 in r²SCAN, 0 in HSE06, and in dielectric-dependent PBE0 0 at rest and 2 in the snapshot. So those four gaps may not all end on the same level. With no empty level passed over in each, and the same filled ones, the gaps would be 3.52, 4.55, 5.21 and 4.85 eV. Our DFT code is version 0.2.0, and VASP is version 6.6.1, in our patched build r10. PET-MAD gives forces in two ways, as the gradient of its energy and by a quicker direct prediction, which needn't agree with it. This cell was quenched with the gradient, and the glasses in the method's own check against measurements with the direct forces. The optical permittivity is from r²SCAN in VASP.", "check_against_measurements": {"summary": "Barriers for holes were compared with 18 photoemission values from three groups, mostly of simple oxides on GaN. A change of insulator within one group's values was 0.63 eV off, against 1.03 eV for predicting no change, but among the metal oxides alone it was hardly better than predicting no change. Barriers for electrons failed the same check (1.6 eV off, no better than no change), and oxynitrides, the interface's own dipole and the other properties are unchecked.", "properties": {"barrier for holes": {"bar": "missed, with an error in a change of 0.63 eV, where 0.5 was allowed and predicting no change gives 1.03", "least_change_taken_as_resolved": "0.65 eV"}}, "failed": {"barrier for electrons": "an error in a change of 1.63 eV, against a bar of 0.50 and 1.60 for predicting no change"}}, "known_limit": "Against 12 measured cases on GaN and SiC, ten of this method's conduction edges were within about 0.8 eV, as often high as low. MgO's was about 3 eV too low, and that of an oxide of Al and Ti 1.5 eV too high. So a change in the barrier for electrons between insulators was no better than predicting none.", "caveats": ["By our own rule, a cell is partly crystallised if its cations' strongest Bragg peak is over half a perfect crystal's. Glassy ones have 0.15 to 0.4 of it, and some lie between.", "The hybrid's gaps of these glasses can miss those of real films by about 2 eV either way. Silica's is 9.9 eV against a measured 8.9 (Afanas'ev and Stesmans, 2000), and MgO's barriers on GaN are 2.3 eV for holes and 0.1 for electrons, against a measured 1.2 and 2.8 (Supardan and colleagues, 2019)."], "quench_ps": 13.8, "partly_crystallised": false, "density_g_cm3": 4.152, "optical_permittivity_zz": 4.207, "gap_ev": {"r2scan": 3.52, "hse06": 4.553, "dielectric_dependent_pbe0": 5.206, "dielectric_dependent_pbe0_with_vibrations": 5.051}, "cations": {"Nb": {"anions_around": 5.32, "median_bond_angstrom": 1.94}, "Ta": {"anions_around": 5.333, "median_bond_angstrom": 1.931}}, "largest_force_left_ev_angstrom": 0.046, "structure_from_learned_potential": {"lattice_angstrom": [[11.813, 0.0, 0.0], [0.0, 11.813, 0.0], [0.0, 0.0, 11.813]], "sites_fractional": [["Nb", 0.6922, 0.0717, 0.6492], ["O", 0.6066, 0.2389, 0.9333], ["O", 0.4023, 0.3821, 0.3802], ["O", 0.7858, 0.6468, 0.7048], ["Nb", 0.0831, 0.7155, 0.6692], ["Nb", 0.3677, 0.7137, 0.9134], ["O", 0.4136, 0.3599, 0.8141], ["Nb", 0.5539, 0.3737, 0.8729], ["O", 0.7951, 0.0272, 0.2623], ["O", 0.5592, 0.8207, 0.3364], ["O", 0.7774, 0.8158, 0.2098], ["Nb", 0.2434, 0.1519, 0.2439], ["O", 0.0862, 0.9511, 0.957], ["O", 0.8595, 0.2671, 0.3119], ["O", 0.963, 0.653, 0.0364], ["Ta", 0.404, 0.5144, 0.4783], ["Nb", 0.409, 0.0823, 0.5144], ["O", 0.1902, 0.3872, 0.8459], ["Nb", 0.2254, 0.677, 0.1743], ["O", 0.6232, 0.6495, 0.186], ["O", 0.1303, 0.5866, 0.2512], ["O", 0.2516, 0.6528, 0.0037], ["O", 0.6587, 0.9417, 0.0528], ["O", 0.1355, 0.2132, 0.1477], ["O", 0.0149, 0.1358, 0.5043], ["Nb", 0.103, 0.5184, 0.4193], ["O", 0.4761, 0.0636, 0.9884], ["O", 0.094, 0.2478, 0.6956], ["Nb", 0.0842, 0.0977, 0.0331], ["Nb", 0.7955, 0.4932, 0.7247], ["Nb", 0.6542, 0.5129, 0.4747], ["O", 0.4016, 0.804, 0.7693], ["O", 0.762, 0.189, 0.6996], ["O", 0.9651, 0.0439, 0.1166], ["Nb", 0.8235, 0.4276, 0.2946], ["Nb", 0.1288, 0.2185, 0.536], ["O", 0.1963, 0.2073, 0.378], ["Nb", 0.4945, 0.2932, 0.2875], ["O", 0.0212, 0.1943, 0.921], ["O", 0.1241, 0.7868, 0.1137], ["Nb", 0.7038, 0.7419, 0.3198], ["O", 0.3221, 0.4327, 0.6079], ["O", 0.5514, 0.4829, 0.9845], ["O", 0.7847, 0.9397, 0.6382], ["O", 0.5214, 0.5705, 0.3832], ["O", 0.8151, 0.4456, 0.1387], ["Nb", 0.4591, 0.7976, 0.6254], ["O", 0.2461, 0.1067, 0.9641], ["O", 0.6806, 0.6651, 0.5115], ["O", 0.4285, 0.9297, 0.1674], ["O", 0.5225, 0.0808, 0.626], ["O", 0.2201, 0.0147, 0.1569], ["Ta", 0.7793, 0.7839, 0.5938], ["O", 0.4207, 0.9083, 0.5079], ["Nb", 0.2896, 0.4762, 0.7522], ["Nb", 0.339, 0.0005, 0.0294], ["O", 0.0537, 0.6155, 0.525], ["O", 0.6108, 0.8104, 0.6472], ["O", 0.9378, 0.4168, 0.7518], ["O", 0.1848, 0.8093, 0.6255], ["O", 0.3882, 0.5837, 0.816], ["O", 0.9372, 0.7744, 0.621], ["O", 0.7126, 0.1112, 0.4826], ["O", 0.2743, 0.1346, 0.5742], ["O", 0.3693, 0.589, 0.1782], ["Nb", 0.048, 0.3233, 0.8271], ["O", 0.539, 0.4569, 0.5642], ["Nb", 0.808, 0.9638, 0.1073], ["Nb", 0.4103, 0.8831, 0.3108], ["O", 0.5341, 0.4122, 0.1913], ["Nb", 0.0306, 0.8031, 0.9801], ["O", 0.0039, 0.4159, 0.9695], ["Nb", 0.5156, 0.5636, 0.1254], ["O", 0.7822, 0.4612, 0.5691], ["O", 0.416, 0.6597, 0.5688], ["O", 0.6224, 0.1909, 0.2538], ["Ta", 0.8965, 0.515, 0.0158], ["O", 0.3447, 0.0278, 0.3538], ["O", 0.3822, 0.2195, 0.1995], ["O", 0.7984, 0.5235, 0.8991], ["O", 0.1064, 0.3794, 0.4923], ["O", 0.4792, 0.1883, 0.4266], ["O", 0.7804, 0.1034, 0.0208], ["O", 0.0558, 0.7491, 0.8334], ["O", 0.8846, 0.8629, 0.0062], ["O", 0.4849, 0.6931, 0.0067], ["O", 0.2589, 0.5572, 0.4217], ["Nb", 0.75, 0.1538, 0.3378], ["O", 0.6547, 0.423, 0.7612], ["O", 0.296, 0.7761, 0.2871], ["Nb", 0.6363, 0.0737, 0.9535], ["O", 0.7636, 0.5804, 0.3346], ["O", 0.7909, 0.8184, 0.4359], ["O", 0.6806, 0.3808, 0.3719], ["O", 0.9652, 0.4731, 0.3366], ["O", 0.3156, 0.8674, 0.9561], ["O", 0.6499, 0.0206, 0.8115], ["O", 0.1747, 0.5818, 0.7191]]}, "structure_after_r2scan": {"lattice_angstrom": [[11.339, -0.108, -0.139], [-0.108, 11.609, 0.39], [-0.139, 0.39, 12.125]], "sites_fractional": [["Nb", 0.6722, 0.0532, 0.6328], ["O", 0.6463, 0.2529, 0.8997], ["O", 0.4062, 0.4026, 0.4024], ["O", 0.8496, 0.6679, 0.6858], ["Nb", 0.0829, 0.7193, 0.6649], ["Nb", 0.3732, 0.7516, 0.9063], ["O", 0.4267, 0.3867, 0.8289], ["Nb", 0.5757, 0.3956, 0.8782], ["O", 0.7605, 0.0148, 0.2265], ["O", 0.5568, 0.8266, 0.3414], ["O", 0.7788, 0.7919, 0.212], ["Nb", 0.2242, 0.1535, 0.2541], ["O", 0.1064, 0.9438, 0.9547], ["O", 0.8297, 0.2479, 0.3018], ["O", 0.0514, 0.6132, 0.0473], ["Ta", 0.4117, 0.5307, 0.503], ["Nb", 0.3749, 0.0612, 0.5041], ["O", 0.1968, 0.3665, 0.8509], ["Nb", 0.1952, 0.673, 0.1658], ["O", 0.5832, 0.663, 0.2025], ["O", 0.1175, 0.5822, 0.2718], ["O", 0.2313, 0.7304, 0.9872], ["O", 0.658, 0.9222, 0.0261], ["O", 0.1051, 0.2038, 0.152], ["O", 0.9691, 0.1512, 0.51], ["Nb", 0.1015, 0.5209, 0.4308], ["O", 0.5051, 0.1111, 0.0104], ["O", 0.0863, 0.2301, 0.6992], ["Nb", 0.0849, 0.082, 0.0476], ["Nb", 0.8213, 0.5161, 0.7345], ["Nb", 0.6719, 0.4989, 0.485], ["O", 0.4323, 0.821, 0.7681], ["O", 0.7142, 0.1939, 0.6429], ["O", 0.9657, 0.0028, 0.1185], ["Nb", 0.8157, 0.4137, 0.2922], ["Nb", 0.1042, 0.2092, 0.541], ["O", 0.1639, 0.1941, 0.3818], ["Nb", 0.4864, 0.3102, 0.3126], ["O", 0.0154, 0.1644, 0.9205], ["O", 0.1044, 0.7975, 0.1367], ["Nb", 0.6911, 0.7293, 0.3336], ["O", 0.3267, 0.449, 0.6283], ["O", 0.5756, 0.4809, 0.0021], ["O", 0.8037, 0.9506, 0.6324], ["O", 0.5389, 0.5978, 0.4139], ["O", 0.8356, 0.4509, 0.1398], ["Nb", 0.4694, 0.8163, 0.6204], ["O", 0.2524, 0.132, 0.9735], ["O", 0.7332, 0.664, 0.4926], ["O", 0.4361, 0.9555, 0.1783], ["O", 0.4918, 0.0137, 0.6158], ["O", 0.222, 0.022, 0.1525], ["Ta", 0.8097, 0.8061, 0.5666], ["O", 0.3949, 0.8858, 0.4818], ["Nb", 0.2776, 0.4847, 0.7647], ["Nb", 0.3625, 0.0339, 0.0359], ["O", 0.0435, 0.6156, 0.5252], ["O", 0.6285, 0.8136, 0.6154], ["O", 0.9303, 0.3937, 0.7663], ["O", 0.218, 0.7861, 0.641], ["O", 0.3482, 0.6085, 0.8334], ["O", 0.9763, 0.817, 0.5757], ["O", 0.6773, 0.0617, 0.4629], ["O", 0.2391, 0.0988, 0.5729], ["O", 0.3394, 0.5787, 0.1345], ["Nb", 0.0494, 0.2961, 0.8297], ["O", 0.5511, 0.4497, 0.5757], ["Nb", 0.8031, 0.9206, 0.1], ["Nb", 0.401, 0.8781, 0.3077], ["O", 0.5268, 0.425, 0.2063], ["Nb", 0.054, 0.7955, 0.968], ["O", 0.0093, 0.3793, 0.9754], ["Nb", 0.5017, 0.5704, 0.1165], ["O", 0.7957, 0.4643, 0.5889], ["O", 0.4287, 0.666, 0.5926], ["O", 0.5897, 0.1855, 0.2671], ["Ta", 0.936, 0.5017, 0.0206], ["O", 0.3177, 0.0247, 0.3486], ["O", 0.3557, 0.2488, 0.2264], ["O", 0.8514, 0.5518, 0.8977], ["O", 0.1174, 0.3756, 0.5051], ["O", 0.4505, 0.1879, 0.4456], ["O", 0.7985, 0.0827, 0.0002], ["O", 0.0511, 0.7572, 0.8181], ["O", 0.8957, 0.823, 0.0077], ["O", 0.493, 0.6991, 0.9937], ["O", 0.2618, 0.5726, 0.4406], ["Nb", 0.725, 0.1194, 0.3255], ["O", 0.6636, 0.4887, 0.7734], ["O", 0.3026, 0.7601, 0.2645], ["Nb", 0.6528, 0.0795, 0.9374], ["O", 0.749, 0.5621, 0.3245], ["O", 0.7851, 0.8491, 0.4164], ["O", 0.6667, 0.3693, 0.3892], ["O", 0.9527, 0.4462, 0.3604], ["O", 0.3679, 0.9145, 0.9467], ["O", 0.6475, 0.0267, 0.7979], ["O", 0.1379, 0.5624, 0.7228]]}, "run_times": ["r²SCAN and HSE06 on the channel's crystal in our DFT code (4 atoms): 11 s on 16 vCPUs (Intel Xeon).", "melt and quench of the insulator on the channel with PET-MAD, 10 runs (282 atoms): 625 to 2,022 s each on 16 vCPUs (AMD EPYC, Intel Xeon).", "r²SCAN relaxation of the stack in our DFT code, 10 runs (372 atoms): 559 to 1,070 s each on 16 vCPUs (AMD EPYC, Intel Xeon).", "melt, quench and vibrations of the glass with PET-MAD, on its energy's gradient, 6 runs (98 atoms): 2,142 to 3,237 s each on 4 vCPUs (AMD EPYC, Intel Xeon).", "r²SCAN relaxation of the glass in our DFT code, 6 runs (98 atoms): 207 to 795 s each on 16 vCPUs (AMD EPYC, Intel Xeon).", "levels of the glass in our DFT code, once with HSE06 and twice with dielectric-dependent PBE0, 6 runs (98 atoms): 240 to 458 s each on 16 vCPUs (AMD EPYC, Intel Xeon)."]}